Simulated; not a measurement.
{"formula": "Ca4Au3Si", "space_group": "Pmm2", "property": "plasma frequency and Fermi velocity", "method": {"name": "r²SCAN", "program": "The DFT code and BoltzTraP2 26.3.1", "known_error": "In our tests on 28 metals, its plasma frequencies missed the measured ones by 13% in the median and were mostly too high, most of all in the magnets Fe and FeSn, at 1.7 and 2.6 times the measured."}, "notes": ["BoltzTraP2 interpolated the bands from 1188 irreducible k-points. The sums over the Fermi surface are at 300 K, without spin–orbit coupling. The plasma frequency is Drude's, unscreened. All electrons are taken to have one mean free path λ, which isn't calculated. Correlations that make electrons heavier are left out."], "structure": {"cell": {"a": 4.046, "b": 4.474, "c": 11.037}, "sites": [["Ca", "1a", 0, 0, 0], ["Ca", "1b", 0, 0.5, 0.2792], ["Ca", "1c", 0.5, 0, 0.4933], ["Ca", "1d", 0.5, 0.5, 0.7848], ["Au", "1a", 0, 0, 0.7203], ["Au", "1b", 0, 0.5, 0.5601], ["Au", "1c", 0.5, 0, 0.2046], ["Si", "1d", 0.5, 0.5, 0.0698]], "relaxed_in": "r²SCAN", "starting_structure": "a calculated one from the Alexandria database"}, "values": {"plasma_frequency_eV": 3.34, "rms_fermi_velocity_1e5_m_per_s": 4.52, "resistivity_times_mean_free_path_1e-16_ohm_m2": 21.6, "lowest_plasma_frequency_eV": 2.48, "highest_plasma_frequency_eV": 4.06, "resistivity_times_mean_free_path_along_best_axis_1e-16_ohm_m2": 14.2, "resistivity_times_mean_free_path_along_worst_axis_1e-16_ohm_m2": 37.7}, "ground_state": {"method": "r²SCAN", "program": "dft", "energy_above_hull_meV_per_atom": 58, "magnetic_order": "none"}, "notes_on_the_results": {"notes": ["The plasma frequency is 4.06 eV along a, 3.30 along b and 2.48 along c, with a root mean square of 3.34. On their own k-mesh, these sums have 0.52 states per eV and atom at the Fermi level.", "The resistivity times λ is 14.2 × 10⁻¹⁶ Ω m² along a, 24.0 along b and 37.7 along c, with a harmonic mean of 21.6."]}, "run_times": {"this_property": ["r²SCAN single point with band energies (8 atoms, 240 k-points, bands at 72 k-points): 39 s on 4 vCPUs (AMD EPYC).", "r²SCAN single point with band energies, 6 runs (8 atoms, 240 k-points): from 17 s (bands at 195 k-points) to 39 s (bands at 1,188 k-points) on 16 vCPUs (AMD EPYC), summing to 2.2 min.", "BoltzTraP2, band interpolation and Boltzmann transport, 4 runs (8 atoms, 8 bands): from 4 s (195 irreducible k-points) to 13 s (1,188 irreducible k-points) on 4 vCPUs (AMD EPYC), summing to 28 s.", "Together these used 40 vCPU-minutes."]}}